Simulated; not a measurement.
{"formula": "CaMnCoSi2", "space_group": "I-4m2", "property": "magnetic ground state among collinear orders", "method": {"name": "r²SCAN", "program": "dft", "known_error": "On metals of V to Ni other than oxides and halides in our tests, it told rightly whether a magnet has a net moment or is an antiferromagnet in 82 of 96, made strong magnets' net moments 14% too large on average, and gave moments to 13 of 22 that have no magnetic order. Its competing phases and elements may have used any of our builds. Put on one zero, their energies agreed within 0.13 meV per atom in nine of ten, but about one magnetic run in fifty ended in another state."}, "notes": ["The moments are spins alone, and a site's is that within a sphere whose radius is about 0.4 of its atom's shortest bond.", "The polarisation is averaged over about 0.1 eV.", "Moments that are too large can reverse the polarisation's sign, as they do in iron.", "r²SCAN puts the magnetic metals Cr, Fe and Co too low in energy beside many of their compounds, so one that has been made can seem unstable, most of all where that element is among its competing phases.", "In our tests r²SCAN made most magnetic metals' net moments too large, a few by over half. A weak moment can be several times too large, and even a large one may not be real."], "caution": "Some of these results are doubtful; see the notes after them.", "values": {"magnetic_order": "ferrimagnetic", "kind_of_order_is_decided_in_this_method": true, "net_moment_μB_per_formula_unit": 2.43, "magnetisation_T": 0.36, "site_moments_μB": {"Mn": 2.95, "Co": -0.55, "Si": -0.06}, "spin_polarisation_at_fermi_level_percent": 7, "list_of_orders": [{"order": "parallel spins on Mn with Co opposed", "energy_meV_per_magnetic_atom": 0}, {"order": "spins opposed in none of the Mn–Mn pairs at 3.95 Å and half at 5.79 Å", "energy_meV_per_magnetic_atom": 16.9}, {"order": "spins opposed in none of the Mn–Mn pairs at 3.95 Å and all at 5.79 Å", "energy_meV_per_magnetic_atom": 34}, {"order": "spins opposed in half of the Mn–Mn pairs at 3.95 Å and half at 5.79 Å", "energy_meV_per_magnetic_atom": 57}, {"order": "spins opposed in all of the Mn–Mn pairs at 3.95 Å and half at 5.79 Å", "energy_meV_per_magnetic_atom": 107}]}, "structure": {"cell": {"a": 3.949, "c": 10.146}, "sites": [["Ca", "2a", 0, 0, 0], ["Mn", "2c", 0, 0.5, 0.25], ["Co", "2d", 0, 0.5, 0.75], ["Si", "4e", 0, 0, 0.3757]], "relaxed_in": "r²SCAN", "starting_structure": "a calculated one from the Alexandria database"}, "ground_state": {"method": "r²SCAN", "program": "dft", "energy_above_hull_meV_per_atom": 45}, "notes_on_the_results": {"notes": ["By their coarse meshes of k-points, the list's energies can be several meV off.", "Spins are opposed in all of the Co–Mn pairs at 2.79 Å and in none of the Co–Co pairs at 3.95 Å.", "This is the lowest state found from 11 collinear starts. The list's distances and energies, per Mn or Co atom, are from rougher runs with fewer k-points, on the structure relaxed from parallel spins. With the two compared states relaxed and with the full k-points, the best other state of short period whose large spins aren't parallel (spins opposed in none of the pairs at 3.95 Å and all at 5.79 Å) lies 30 meV per Mn or Co atom higher. An order that turns over less often, as with two layers up and two down, or unevenly, as with one spin in four, lies closer to parallel spins, at +15.0 meV per Mn or Co atom with the full k-points, but isn't counted as the best other state. The list leaves out the state without moments, which lies at +476."]}}